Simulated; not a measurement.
{"formula": "BaTe2F10", "space_group": "C2/c", "property": "large polarons", "method": {"name": "r²SCAN+rVV10, by Fröhlich's model and Feynman's solution of it, from the band masses, the Born charges and the vibrations at Γ, with the response to a field in r²SCAN", "program": "dft", "known_error": "In our tests on six simple semiconductors and halides, the electrons' coupling lay within 20% of the value that follows from measurements in five (listed by Devreese, arXiv:cond-mat/0004497) and was half of it in CuCl (whose measured phonon we took from memory), and holes, edges of d or f bands and compounds of Pb, Bi or Po weren't tested."}, "notes": ["Spin–orbit coupling is left out. Where an edge is made of the levels of Te, other than s levels, it can change that carrier's mass severalfold, and the other values change with the mass.", "Masses are in electron masses, at the polar phonons' energy from each band edge, and α is the Fröhlich coupling. The model leaves out short-range forces, which can trap a carrier whatever its α.", "Here k is in the reciprocal vectors of the cell that is given.", "The remaining notes are on the crystal's structure and ground state.", "The gap of a halide in r²SCAN+rVV10 is typically 25 to 35% too narrow, by our tests."], "caution": "Some of these results are doubtful; see the notes after them.", "values": {"electron_frohlich_coupling": 5.73, "electron_polaron_binding_meV": null, "electron_polaron_mass_m_e": null, "hole_frohlich_coupling": 8.96, "hole_polaron_binding_meV": null, "hole_polaron_mass_m_e": null, "mean_longitudinal_polar_phonon_meV": 41}, "structure": {"cell": {"a": 17.112, "b": 4.816, "c": 9.992, "beta": 111.54}, "sites": [["Ba", "4e", 0, 0.04, 0.25], ["Te", "8f", 0.1606, 0.452, 0.5642], ["F", "8f", 0.061, 0.2538, 0.555], ["F", "8f", 0.0737, 0.4389, 0.8695], ["F", "8f", 0.1094, 0.2747, 0.1522], ["F", "8f", 0.1676, 0.0968, 0.4625], ["F", "8f", 0.2024, 0.2612, 0.7485]], "relaxed_in": "r²SCAN+rVV10", "starting_structure": "a calculated one from the Materials Project"}, "ground_state": {"method": "r²SCAN+rVV10", "program": "dft", "energy_above_hull_meV_per_atom": 0, "magnetic_order": "none"}, "notes_on_the_results": {"notes": ["ε∞ is 2.57 and ε₀ is 7.88, and 1/ε∞ − 1/ε₀, as a mean over directions, is 0.260. The longitudinal polar modes that screen most lie between 13 and 76 meV. One mean stands for them only roughly.", "Electrons, at a point near k = (1, 0.36, 0): the conductivity mass is 1.3, and α uses ⟨√m⟩² = 1.3. Summed over the polar modes, α is 5.73, and with a mean phonon of 41 meV the length √(ħ/2mω) is 8.5 Å. The polaron is bound by 259 meV, and its mass is 8.1. The polaron's binding and mass count as no value, since so strongly coupled a carrier may well trap itself and hop, which a large polaron's model doesn't describe.", "Holes, at a point near k = (0, 0.27, 0): the conductivity mass is 2.7, and α uses ⟨√m⟩² = 3.2. Summed over the polar modes, α is 8.96, and with a mean phonon of 41 meV the length √(ħ/2mω) is 5.4 Å. The polaron is bound by 462 meV, and its mass is 470. With the band's anisotropy, the coupling is taken to add to the polaron's mass as α = 10.93 would in a round band. By direction and band, the masses run from about 1.3 to 9.2 or more, so one mass stands for them only roughly. The polaron's binding and mass count as no value, since so strongly coupled a carrier may well trap itself and hop, which a large polaron's model doesn't describe."]}, "run_times": {"this_property": ["r²SCAN+rVV10 finite-difference Γ-point phonons with their ground state (26 atoms, 30 k-points): 3.6 min on 16 vCPUs (AMD EPYC).", "r²SCAN DFPT permittivity and Born charges with their ground state (26 atoms, 30 k-points, further k-points of its own for the field's response): 19 s on 16 vCPUs (AMD EPYC).", "r²SCAN+rVV10 single point with band energies, 2 runs (26 atoms, 30 k-points, bands at 197 k-points): 38 to 39 s each on 16 vCPUs (AMD EPYC).", "r²SCAN+rVV10 single point with band energies, 2 runs (26 atoms, 30 k-points, bands at 1 k-point): 17 to 19 s each on 4 vCPUs (AMD EPYC).", "Together these used 86 vCPU-minutes."]}}